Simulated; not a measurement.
{"step": "MoCp(CO)2(NO)* → MoCp(CO)2* + NO*", "covered_by": "NH*, 18 in the cell, or 10.8 a nm²", "abbreviations": {"Cp": "cyclopentadienyl, C5H5"}, "face": "Mo(321)", "about": "Part of a network of reactions for the thermal atomic layer deposition of Mo on itself. The slab was cut from the crystal at rev-vdW-DF2's lattice (a = 3.149 Å), and is 8.2 Å thick, with its lowest 45% of atoms held. It has narrow (110) terraces, between close-packed steps. In rev-vdW-DF2's tests of this slab with Cl, CO and an adatom, a finer k-mesh than the energies' moved an energy of adsorption by up to 0.02 eV (0.9%), a wider cell (where the site was the same) by 0.010 eV (0.5%), and more held layers by 0.007 eV (0.4%), where the percentages are of those energies' mean size.", "method": "Plane-wave PAW DFT in our DFT code. rev-vdW-DF2 made the structures and vibrations, from starts that learned potentials proposed, and r²SCAN+rVV10, optB88-vdW and RPBE are single points on those structures. optB88-vdW is close kin to rev-vdW-DF2, so their agreement shows little. RPBE has no dispersion, so it binds large fragments too weakly, to the slab and to each other. A star marks what is adsorbed. Energies are electronic, with no zero-point energy unless they say so. PET-MAD ran with D3 dispersion. The slab is Mo99, with its lowest 45 atoms held, in a cell of 1.67 nm² by 27.5 Å, with a dipole correction. Its k-mesh is 2×2 shifted for structures and 2×2 shifted for energies, which are extrapolated from a Gaussian smearing of 0.2 eV. Each energy had a search for lower electronic states. rev-vdW-DF2's also tested for a magnet, and the other methods have spin only where it found one. In a bond or a structure the slab's atoms are marked (s) and the layer's (l), and z is from the slab's highest atom under the layer alone. Atoms count as bonded within 1.22 times the sum of their covalent radii plus 0.1 Å, and hollows of different stacking aren't told apart. Wavenumbers are with the slab held still, so by the reduced mass the stretch of a bond to one of its atoms is too low, by up to about half where that atom is much the lighter. The layer is held still too, so the stretch of a heavy atom's bond to one of its light atoms can be several times too low. The layer's copies are spectators, and whatever the equation names is added to them. Every structure has that same count, which stay whole on the slab but are arranged anew, and its energy is taken against the layer alone, as its own search arranged it, which needn't be the lowest way. What is added can squeeze the spectators into the rest of a small cell, which can cost more than on a wide face at this coverage. Only a metal atom that is added, bare or in a complex, may bond to spectators, and not if one of its ligands is their like. Any other bond to one counts as another species, and so as another step. Whether such a layer would form, or last at a process's temperature, isn't tested here. Each reactant and product is at its lowest found, in a cell of its own with the whole layer. But MoCp(CO)2(NO)* was sought by landing the free molecule, so a lower form may lie behind a barrier. A path may pass through such a form, and the values still count from the given one.", "the_layer_alone_in_rev-vdW-DF2": {"copies_by_their_bonds": {"N to 3 Mo": 18}}, "search": "The learned potential PET-MAD began 18 scans and 40 guesses with the bonds half made, tried tops in 64 further arrangements of the spectators, and refined the lowest. Another search began from a low pose of MoCp(CO)2(NO)* that DFT had relaxed, and DFT also tried pulling that apart. DFT tried only the lowest few paths, and a lower one may exist. Moves between sites, of the spectators too, are taken to be faster than the step.", "known_errors": ["Against 15 barriers of small molecules on Ru, Rh, Ir and NiAl, derived from measurements (three are those of functionals that match molecular beams, one of them RPBE), the mean absolute error was 0.41 eV (46% of the mean size) in rev-vdW-DF2, 0.50 (55%) in r²SCAN+rVV10, 0.35 (39%) in optB88-vdW and 0.16 (18%) in RPBE. On average rev-vdW-DF2 put the 7 from the gas 0.56 eV (77%) too low, the 5 splittings on the surface 0.29 eV (31%) too low and the 3 recombinations 0.28 eV (22%) too high. In rev-vdW-DF2, 29 differences between them of over 0.2 eV (0.87 on average) were 58% off, and 86% had the right sign. So rev-vdW-DF2 missed our pass mark (0.2 eV and 25%, with differences under 50% off and 85% right in sign). RPBE met it. Trends between faces are barely tested. No measured case had a halogen, a precursor or a large ligand, or was on Mo or a silicide.", "In all 26 whole reactions that were checked against tabulated enthalpies (of metal halides, carbonyls and RuO₄), all four methods put the way from the gaseous precursor to the film too far uphill, by a mean 1.6 to 1.9 eV a molecule (47% to 57% of the mean size). Their spread doesn't show this error, and how it's shared among the steps is unknown.", "That check is of clean faces. Among spectators only two values were checked, water's binding among O on Ru and CO's barrier to burning among O on Rh (with 0.44 of a layer, against the measured 0.5), and the mean absolute error was 0.18 eV (20% of the mean size) in rev-vdW-DF2, 0.33 (37%) in r²SCAN+rVV10, 0.18 (21%) in optB88-vdW and 0.27 (30%) in RPBE. These are too few for a pass.", "A lower arrangement may exist. A fragment that is no step's reactant has seldom had such a start.", "Of 161 random states and tops on covered faces, a search twice as long from another seed found one lower by over 0.1 eV for 29 (18%), by 1.12 eV at most, and only a higher one for 25. It found one for 1 of the 2 that had none.", "In 14 random cases with no spin in the narrower cells, VASP's r²SCAN+rVV10 gave the saddles' heights over their two ends within 0.008 eV of this program's on average (1.0% of their mean size), and 0.04 eV at worst."], "outcome": "On the lowest proposed path DFT couldn't converge this step's saddle, so the barrier is only an estimate, which may be too high or too low. The top is no stationary point: DFT relaxed it with its reacting coordinates held where PET-MAD's path was highest, and with springs on any other bond within the adsorbate that was about to part. ", "entrance": "PET-MAD pressed the molecule through the layer onto the slab and lifted it off in several ways, and DFT relaxed only the highest point of the lowest one or two, with the height of its centre held and springs that keep its bonds from stretching far, which can raise it. A point whose layer then moved by over 0.8 Å is passed over, so the easiest way in may be lower. It lay 4.2 Å from the slab, and at -0.37 eV against the free molecule in rev-vdW-DF2. So no clear barrier over the gas was seen, but the potential may hide one further in.", "in_rev-vdW-DF2": {"apart": {"MoCp(CO)2(NO)*": "Mo to 1 Mo; O to 1 Mo (×2); N to 1 Mo"}, "at_the_top": {"bonds_to_the_slab_Å": {"Mo1–Mo(s)": [2.91, 2.92, 2.93, 3.19, 3.22, 3.26], "C12–Mo(s)": [2.03, 2.25, 2.6], "O13–Mo(s)": [2.11, 2.31], "C14–Mo(s)": [2.18, 2.22, 2.23, 2.33], "O15–Mo(s)": [2.18, 2.27, 2.32], "N16–Mo(s)": [1.95, 2.04, 2.2, 2.5], "O17–Mo(s)": [2.16, 2.21]}, "own_bonds_Å": {"Mo1–C2": 2.37, "Mo1–C4": 2.38, "C2–C4": 1.42, "Mo1–C6": 2.38, "C4–C6": 1.43, "Mo1–C8": 2.36, "C6–C8": 1.42, "Mo1–C10": 2.35, "C2–C10": 1.42, "C8–C10": 1.43, "Mo1–C12": 1.99, "C12–O13": 1.34, "Mo1–C14": 2.09, "C14–O15": 1.41, "N16–O17": 1.45}, "bader_charge_e": -3.43, "bader_charges_e": {"Mo1": 1.06, "C2": -0.12, "C4": -0.12, "C6": -0.13, "C8": -0.12, "C10": -0.11, "C12": -0.14, "O13": -1.08, "C14": -0.51, "O15": -1.06, "N16": -0.75, "O17": -0.67}, "work_function_eV": {"the_layer_alone": 2.89, "with_it": 3.3}, "to_the_nearest_spectators_Å": ["C12–N(l) 2.49", "N16–N(l) 2.54", "O13–N(l) 2.72"], "structure_Å": "Mo1 0.00 0.00 1.05; C2 -0.79 -0.93 3.07; H3 -1.32 -1.88 3.06; C4 -1.38 0.36 2.95; H5 -2.44 0.59 2.87; C6 -0.35 1.34 2.99; H7 -0.50 2.41 2.92; C8 0.88 0.65 3.14; H9 1.88 1.10 3.20; C10 0.61 -0.75 3.19; H11 1.36 -1.53 3.27; C12 1.95 -0.20 0.75; O13 2.96 -0.56 1.55; C14 -1.39 -1.21 0.06; O15 -2.18 -2.26 0.55; N16 -1.87 2.14 0.52; O17 -2.72 2.56 1.61; Mo(s) -0.14 -0.84 -1.74; Mo(s) 2.06 0.62 -1.34; Mo(s) -2.18 0.62 -0.81; Mo(s) -0.05 2.33 -0.71; Mo(s) 2.19 -2.06 -0.04; Mo(s) -0.22 -3.11 0.10; Mo(s) 4.45 -0.31 0.07; Mo(s) -2.60 -2.18 -1.68; Mo(s) -2.56 -4.45 -0.12; Mo(s) -2.09 4.05 0.18; Mo(s) -4.34 2.22 0.14; N(l) 3.27 1.75 -0.09; N(l) -3.65 0.33 0.57; N(l) 5.43 0.60 1.50"}}, "notes": ["MoCp(CO)2(NO)* is bound differently on the clean face (Mo to 5 Mo; C to 3 Mo; O to 2 Mo (×3); C to 4 Mo; N to 3 Mo), so the two faces' values are of unlike states.", "The clean face's top is no saddle."], "doubts": ["Some of these results are doubtful; see the notes after them."], "notes_on_the_results": {"doubts": ["MoCp(CO)2(NO)*, with the layer, moves an atom of the slab by about 0.78 Å, so it doesn't simply lie on the face as that was cut.", "In rev-vdW-DF2 3 of 5 starts of MoCp(CO)2(NO)* didn't stay as they were.", "On PET-MAD 6 of 56 starts of MoCp(CO)2(NO)* broke up, so it may split where it reaches the slab, as most of those starts put it in a ready hole in the layer. Its state is only the lowest that stayed whole.", "On PET-MAD 11 of 64 starts of MoCp(CO)2(NO)* on the clean face broke up, so it may split as it lands. Its state is only the lowest that stayed whole."]}, "run_times": ["a search for a fragment's layers with the learned potential PET-MAD (171 atoms): 4,834 s on 16 vCPUs (Intel Xeon).", "anneals by molecular dynamics, and relaxations with a learned potential, and not DFT (135 atoms): 93 s on one shared H100.", "relaxations with a learned potential, and not DFT (135 atoms): 2 s on one shared H100.", "rev-vdW-DF2 relaxation of a slab in our DFT code, 4 runs (135 atoms): 174 to 371 s each on 16 vCPUs (AMD EPYC, Intel Xeon).", "rev-vdW-DF2 single point on a slab in our DFT code, with a search for lower electronic states, 4 runs (135 to 152 atoms): 76 to 1,242 s each on 16 vCPUs (AMD EPYC, Intel Xeon).", "a search for a fragment's poses with the learned potential PET-MAD (116 atoms): 891 s on 16 vCPUs (AMD EPYC).", "a search for a step's saddles with the learned potential PET-MAD, 3 runs (116 to 152 atoms): 1,552 to 5,371 s each on 16 vCPUs (AMD EPYC, Intel Xeon).", "a search for a fragment's poses among spectators with the learned potential PET-MAD (152 atoms): 2,488 s on 16 vCPUs (AMD EPYC).", "rev-vdW-DF2 search for a saddle and its ends in our DFT code, with the learned potential PET-MAD choosing the steps, 3 runs (152 atoms): 2,518 to 15,796 s each on 16 vCPUs (AMD EPYC, Intel Xeon).", "r²SCAN+rVV10 single point on a slab in our DFT code, with a search for lower electronic states, 2 runs (135 to 152 atoms): 417 to 942 s each on 16 vCPUs (AMD EPYC, Intel Xeon).", "optB88-vdW single point on a slab in our DFT code, with a search for lower electronic states, 2 runs (135 to 152 atoms): 135 to 139 s each on 16 vCPUs (Intel Xeon).", "RPBE single point on a slab in our DFT code, with a search for lower electronic states, 2 runs (135 to 152 atoms): 83 to 127 s each on 16 vCPUs (Intel Xeon).", "rev-vdW-DF2 relaxation of a held top in our DFT code, with the learned potential PET-MAD choosing the steps (152 atoms): 272 s on 16 vCPUs (Intel Xeon).", "rev-vdW-DF2 force constants of an adsorbate by finite differences in our DFT code, 3 runs (152 atoms): 1,637 to 2,396 s each on 16 vCPUs (AMD EPYC)."]}